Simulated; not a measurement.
{"formula": "Sr4Te3Se", "space_group": "P2/c", "property": "lattice thermal conductivity", "of": {"temperature_K": 300}, "method": {"name": "the phonons' Boltzmann equation with three-phonon, four-phonon and isotope scattering, and wave-like tunnelling between branches, on forces from r²SCAN+rVV10", "program": "The DFT code, phono3py 4.13 and FourPhonon 1.3, with our own scripts for the force constants", "known_error": "In our test of r²SCAN near 300 K on 44 crystals that are bonded in three dimensions, it lay typically 13% above single crystals' measured values and 50% above polycrystals', and one in ten was off by a factor of 2."}, "notes": ["Te and Se are ordered here on sites with like surroundings, over which a real sample may mix them at random. The conductivity is the ordered model's. Scattering by disorder is left out, so the disordered alloy's may be several times lower, above all where it mixes unlike masses.", "The conductivity is a mean over directions, for the perfect lattice as it is at 0 K, whether or not that survives to this temperature.", "The force constants were fitted to the forces in 86 randomly displaced supercells, with Born charges found by perturbation theory with r²SCAN.", "The strongest bonds set the cubic forces' share, which says little of a loosely held atom.", "The carriers' medians are weighted by the heat that each mode carries, and that of the free path needn't be the product of the other two. These medians follow whichever modes still carry the heat, so more scattering can raise them.", "Branches are counted from the lowest at each wavevector.", "The phonons' mesh has 567 wavevectors, and a listed mode's share of the heat is that of all its equivalent wavevectors together. The modes nearest Γ also stand for the longer waves that the mesh misses, so their shares, and those of the lowest frequencies, depend on the mesh.", "Tunnelling between branches is in the conductivity, and is left out of the shares of the heat and of the medians.", "This cell is nearly made up of copies of a smaller one, whose branches it folds together, so tunnelling's share isn't settled. In our test, on structures that a learned potential relaxed and with its forces, practically pure MgO, Si and AlN in cells of 16 to 64 atoms got 11 to 25% less conductivity than in their own cells, and up to 22% of it counted as tunnelling, against under 1%.", "An element's sites are numbered in the order in which the structure lists them.", "Wavevectors q are in the reciprocal axes of the conventional cell.", "The values leave out spin–orbit coupling.", "The remaining notes are on the crystal's structure and ground state.", "The gap in r²SCAN+rVV10 is typically 20 to 30% too narrow, by our tests.", "With spin–orbit coupling a gap in r²SCAN+rVV10 is usually too narrow, so it needn't be nearer the real one than the gap without."], "structure": {"cell": {"a": 8.043, "b": 9.288, "c": 8.033, "beta": 109.49}, "sites": [["Sr", "4g", 0.2538, 0.132, 0.0073], ["Sr", "4g", 0.2621, 0.3814, 0.4977], ["Te", "2e", 0, 0.1258, 0.25], ["Te", "2e", 0, 0.624, 0.25], ["Te", "2f", 0.5, 0.8739, 0.25], ["Se", "2f", 0.5, 0.3772, 0.25]], "relaxed_in": "r²SCAN+rVV10", "starting_structure": "a calculated one from the Alexandria database"}, "values": {"conductivity_W_per_m_K": 5.4, "conductivity_by_axis_W_per_m_K": {"a": 5.7, "b": 5.3, "c": 5.6}, "principal_conductivities_W_per_m_K": [5.1, 5.3, 5.9], "isotopically_pure_conductivity_W_per_m_K": 5.5, "conductivity_in_100_nm_grains_W_per_m_K": 3.6, "conductivity_by_axis_within_one_100_nm_grain_W_per_m_K": {"a": 3.8, "b": 3.4, "c": 3.7}, "frequency_below_which_heat_is_carried_in_100_nm_grains_cm-1": {"50%": 57, "90%": 97}, "percent_of_heat_by_the_lowest_three_branches_in_100_nm_grains": 40, "lattice_thermal_diffusivity_mm2_per_s": 4.7, "isochoric_heat_capacity_MJ_per_m3_K": 1.15, "heat_carriers": {"median_free_path_nm": 34, "median_speed_km_per_s": 1.8, "median_lifetime_ps": 17, "percent_of_heat_capacity_that_carries_half_the_heat": 3.8}, "frequency_below_which_heat_is_carried_cm-1": {"50%": 48, "90%": 91}, "percent_of_heat_by_frequency_cm-1": {"0 to 20": 17, "20 to 40": 22, "40 to 60": 28, "60 to 80": 15, "80 to 100": 12, "100 to 120": 3, "over 120": 3}, "percent_of_heat_by_branch": {"1": 27, "2": 14, "3": 14, "4": 6, "5": 4, "6": 4, "7 to 48": 31}, "modes_that_carry_the_most_heat": [{"branch": 1, "at": "q = (0, 1/7, 0)", "equivalent_wavevectors": 2, "frequency_cm-1": 10, "speed_km_per_s": 1.9, "lifetime_ps": 670, "percent_of_heat": 2.5}, {"branch": 2, "at": "q = (1/9, 0, −1/9)", "equivalent_wavevectors": 2, "frequency_cm-1": 11, "speed_km_per_s": 1.9, "lifetime_ps": 690, "percent_of_heat": 2.1}, {"branch": 1, "at": "q = (1/9, 0, −1/9)", "equivalent_wavevectors": 2, "frequency_cm-1": 11, "speed_km_per_s": 1.8, "lifetime_ps": 650, "percent_of_heat": 2.0}, {"branch": 3, "at": "q = (1/9, 0, 0)", "equivalent_wavevectors": 2, "frequency_cm-1": 18, "speed_km_per_s": 3.6, "lifetime_ps": 130, "percent_of_heat": 1.4}, {"branch": 3, "at": "q = (0, 0, 1/9)", "equivalent_wavevectors": 2, "frequency_cm-1": 18, "speed_km_per_s": 3.6, "lifetime_ps": 120, "percent_of_heat": 1.3}, {"branch": 1, "at": "q = (1/9, 1/7, 0)", "equivalent_wavevectors": 4, "frequency_cm-1": 14, "speed_km_per_s": 2.0, "lifetime_ps": 190, "percent_of_heat": 1.3}, {"branch": 1, "at": "q = (0, 1/7, 1/9)", "equivalent_wavevectors": 4, "frequency_cm-1": 14, "speed_km_per_s": 2.0, "lifetime_ps": 190, "percent_of_heat": 1.2}, {"branch": 1, "at": "q = (1/9, 1/7, 1/9)", "equivalent_wavevectors": 4, "frequency_cm-1": 18, "speed_km_per_s": 1.8, "lifetime_ps": 250, "percent_of_heat": 1.1}], "heat_capacity_weighted_anharmonic_linewidth_percent_of_frequency": 1.0, "cubic_forces_at_classical_thermal_displacements_percent_of_harmonic": 19, "four_phonon_percent_of_heat_carrying_phonons_scattering": 11, "tunnelling_percent_of_conductivity": null}, "ground_state": {"method": "r²SCAN+rVV10", "program": "dft", "energy_above_hull_meV_per_atom": 16, "magnetic_order": "none"}, "notes_on_the_results": {"notes": ["The direction of the lowest principal value lies 31° from the normal to a and b.", "The conductivity would be 16% higher without four-phonon scattering, and 1% lower in the relaxation-time approximation.", "Our own correction for the longest sound waves, which phono3py's mesh samples poorly, gives 7% of the conductivity.", "The grains' walls are taken to scatter every phonon. The conductivity in grains includes 0.32 W/(m K) of tunnelling, which was calculated again with the walls' scattering added to the modes' widths. The values by axis within one grain include tunnelling.", "Tunnelling isn't calculated again for the mean values without four-phonon scattering and with one isotope of each element, but is held at 0.32 W/(m K).", "By the fitted force constants, the lowest optical mode at Γ is 52 cm⁻¹, with 56% of its kinetic energy on Te (22% on Te3 and 19% on Te2) and 40% on Sr (23% on Sr1 and 17% on Sr2); and the lowest mode of the waves that double the cell, at q = (0, 1/2, 0), is 33 cm⁻¹, with 57% of its kinetic energy on Te (27% on Te3 and 26% on Te1) and 40% on Sr (35% on Sr1). Under 40 cm⁻¹ the fit can be off by tens of cm⁻¹, and can hide a weak instability. A mode can be low because its atoms are heavy, so these shares needn't show which atom is held most loosely.", "A separate calculation of its harmonic spectrum, by frozen waves, found no imaginary mode at its own wavevectors."]}, "run_times": {"this_property": ["Drawing of randomly displaced supercells: 1 s on 4 vCPUs (AMD EPYC).", "r²SCAN+rVV10 single point, 90 runs: from 13 s (80 atoms, 2 k-points) to 84 s (80 atoms, 2×2×2 k-mesh) on 16 vCPUs (Intel Xeon), summing to 51 min.", "r²SCAN DFPT permittivity and Born charges with their ground state (16 atoms, 36 k-points, further k-points of its own for the field's response): 75 s on 16 vCPUs (AMD EPYC).", "phono3py and FourPhonon, phonon Boltzmann transport with three-phonon scattering and randomly sampled four-phonon processes, after a fit of force constants to given forces (16 atoms, 567 three-phonon q-points): 7.0 min on 16 vCPUs (Intel Xeon).", "Together these used 16 vCPU-hours."]}}